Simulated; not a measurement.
{"formula": "KMgAuTe2", "space_group": "Cmme", "property": "band gap", "method": {"name": "HSE06, without phonons or spin–orbit coupling, but for the values that name the coupling", "program": "dft", "known_error": "In our tests on 150 semiconductors to which it gave 1 to 4 eV, HSE06 missed the measured gap by 0.3 eV on average, and was up to about 1 eV too narrow in ionic ones."}, "notes": ["HSE06's band edges were sought on its k-mesh, at points where the ground state's bands lie at or near their edges, and where its own levels pointed to a narrower gap. So a place that symmetry doesn't fix is usually taken from those bands, and is only rough.", "The change that spin–orbit coupling makes to the gap is from HSE06 made self-consistent with it.", "In our tests on 16 gaps under 4 eV, HSE06 with the coupling was 0.2 eV narrower than measured on average, and it can be 1 eV narrower in an ionic crystal.", "Coordinates of k are in the reciprocal axes of the conventional cell."], "values": {"band_gap_eV": 2.65, "gap_type": "indirect", "valence_top_at": "Γ", "conduction_bottom_at": "near k = (0, 0, 0.08)", "least_direct_gap_eV": 2.68, "least_direct_gap_at": "Γ", "band_gap_with_spin_orbit_eV": 2.43, "least_direct_gap_with_spin_orbit_eV": 2.55}, "structure": {"cell": {"a": 6.665, "b": 15.199, "c": 6.339}, "sites": [["K", "4g", 0, 0.25, 0.2796], ["Mg", "4a", 0.25, 0, 0], ["Au", "4d", 0, 0, 0.5], ["Te", "8m", 0, 0.1212, 0.7858]], "relaxed_in": "r²SCAN+rVV10", "starting_structure": "a calculated one from the Alexandria database"}, "ground_state": {"method": "r²SCAN+rVV10", "program": "dft", "energy_above_hull_meV_per_atom": 37, "band_gap_eV": 2.22, "band_gap_with_spin_orbit_eV": 2.03, "magnetic_order": "none"}, "notes_on_the_results": {"notes": ["At their nearest, the two edges' k-points lie 0.08 Å⁻¹ apart."]}, "run_times": {"this_property": ["HSE06 single point with band energies, 2 runs (10 atoms): 15 s (3×3×3 k-mesh, bands at 2 k-points) and 32 s (36 k-points, bands at 6 k-points) on 16 vCPUs (Intel Xeon).", "HSE06+SOC single point with band energies (10 atoms, 3×3×3 k-mesh, bands at 2 k-points): 1.9 min on 32 vCPUs (Intel Xeon).", "Together these used 72 vCPU-minutes."]}}